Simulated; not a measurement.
{"material": "amorphous Si₉₅B₅ oxynitride with 59% N", "nominal_atomic_percent": {"B": 1.98, "N": 35.63, "O": 24.76, "Si": 37.62}, "how_its_cells_were_made": "The learned potential PET-MAD-S 1.6 cooled 6 melts of about 101 atoms (starting temperature 4000 to 4400 K) at 110 to 120 K/ps, with its pressure corrected to DFT's, to 45% of their starting temperature, and then to 300 K in a few ps. VASP, in r²SCAN+rVV10 without spin, then relaxed each glass's atoms and volume at 0 K. Springs kept the hot anions from pairing. So fast a quench leaves more disorder than a real glass has, and the composition may really crystallise or unmix.", "cell": "Number 1 of 6. One cell's values scatter about the glass's.", "atoms_in_the_cell": {"B": 2, "N": 36, "O": 25, "Si": 38}, "structure": {"method": "A learned potential's quench, last relaxed in r²SCAN+rVV10 by our DFT code.", "cubic_cell_side_angstrom": 10.399, "positions_angstrom": {"B": [[3.02, 2.05, 2.16], [8.12, 3.34, 1.57]], "N": [[5.96, 7.13, 5.13], [0.75, 6.93, 4.73], [9.25, 8.2, 9.88], [6.73, 3.35, 1.61], [2.52, 1.45, 9.11], [8.77, 2.99, 7.31], [2.49, 6.19, 7.14], [4.74, 0.41, 7.8], [5.51, 1.86, 10.06], [0.01, 1.47, 6.49], [2.2, 10.03, 0.85], [1.81, 2.32, 1.39], [5.19, 10.01, 4.93], [2.5, 7.85, 9.4], [5.15, 5.44, 2.35], [0.16, 7.24, 7.18], [4.87, 9.42, 10.37], [6.86, 7.16, 0.84], [3.11, 0.89, 3.04], [8.27, 9.81, 1.38], [2.8, 2.11, 6.69], [0.46, 4.46, 5.8], [2.56, 4.94, 0.88], [5.1, 8.29, 2.73], [5.92, 0.78, 2.52], [4.17, 2.84, 1.86], [8.98, 2.14, 1.75], [9.22, 10.21, 7.78], [3.76, 7.37, 1.0], [3.86, 3.95, 8.51], [8.37, 4.83, 1.39], [9.08, 5.29, 8.64], [0.19, 0.36, 2.53], [0.39, 4.74, 2.77], [0.99, 3.67, 8.22], [1.9, 9.71, 7.38]], "O": [[2.38, 3.45, 4.21], [10.27, 2.61, 4.21], [7.06, 10.11, 9.19], [4.7, 2.17, 4.71], [8.3, 0.9, 3.94], [10.38, 9.45, 5.48], [9.23, 7.22, 2.17], [0.07, 3.8, 0.24], [6.6, 3.88, 8.44], [5.29, 4.66, 0.07], [3.03, 6.5, 3.61], [7.13, 0.96, 6.55], [8.22, 5.53, 3.91], [3.86, 8.25, 6.84], [0.78, 6.09, 9.74], [6.26, 8.87, 7.01], [8.53, 7.56, 5.37], [0.03, 0.82, 10.2], [2.01, 8.9, 3.45], [7.36, 9.02, 3.67], [5.18, 6.22, 7.6], [7.5, 5.26, 6.39], [1.33, 7.17, 1.69], [8.04, 7.67, 7.92], [4.09, 4.39, 5.91]], "Si": [[4.69, 0.8, 3.79], [9.61, 1.56, 3.26], [10.05, 7.9, 5.62], [8.42, 8.04, 0.99], [8.68, 1.29, 7.03], [6.62, 5.2, 1.35], [0.8, 3.92, 4.22], [1.2, 3.94, 1.37], [5.53, 0.27, 9.36], [3.02, 0.63, 7.63], [9.23, 5.63, 2.59], [2.45, 7.96, 7.68], [5.83, 10.36, 6.52], [7.46, 10.4, 2.84], [1.63, 1.09, 0.12], [9.53, 0.6, 1.12], [4.24, 6.84, 2.64], [0.12, 4.66, 9.31], [7.92, 4.4, 7.69], [3.91, 5.23, 7.3], [5.9, 8.58, 4.18], [5.45, 8.13, 1.0], [1.07, 6.02, 6.23], [3.23, 8.88, 0.15], [0.33, 10.26, 6.87], [5.32, 7.57, 6.7], [0.04, 3.12, 6.88], [5.66, 2.09, 1.43], [4.12, 4.46, 1.36], [1.82, 10.22, 2.55], [8.27, 9.13, 8.69], [5.32, 3.45, 9.29], [2.12, 6.6, 0.31], [7.53, 6.32, 5.17], [2.51, 2.92, 8.23], [3.48, 2.99, 5.37], [1.65, 7.33, 3.31], [9.41, 6.99, 8.57]]}}, "density": {"method": "The volume that VASP's r²SCAN+rVV10 gave after the learned potential's quench.", "known_error": "It was 4% from the measured density (root mean square) in 45 oxide glasses and dense films.", "g_per_cm3": 2.94}, "thermal_conductivity": {"method": "Calculated by the harmonic theory of Allen and Feldman, in r²SCAN+rVV10 without spin, by our plane-wave PAW DFT code. That relaxed the cell's atoms again at its volume, to 0.003 eV/Å, and found its force constants by perturbation theory, at 500 eV and Γ. They were interpolated to 4×4×4 wavevectors, with the long-ranged forces of the Born charges. A mode's diffusivity sums its couplings to the others by the heat flux, and we gave that sum's delta function a Gaussian's standard deviation of 1.8 meV, which is four spacings of the lower half of the modes. The modes have Bose–Einstein statistics, and the structure is frozen at every temperature. Anharmonicity, the long free paths of sound waves, any electrons' heat and a film's interfaces are left out.", "known_error": "It usually reads low, and it failed its check on films. For about 55 bulk oxide glasses at room temperature, it gave a median 0.8 of the measured value, and 0.65 to 1.1 for eight in ten. About a quarter of those were measured as diffusivities, which we multiplied by our own heat capacities. For 19 oxide and nitride films the median was 0.8 too, but that range was 0.5 to 1.6, and it predicted the changes between one laboratory's films no better than assuming none. In–Zn and In–Ga–Zn oxides read 0.45 to 0.75, and no oxide of Hf or Zr could be checked. Other temperatures are nearly unchecked, and the cold values can be much lower still, as Si₃N₄'s was at 100 K.", "cautions": ["Some of these results are doubtful; see the notes after them."], "at_300_k_w_per_m_k": 1.32, "along_x_y_and_z_at_300_k_w_per_m_k": [1.39, 1.46, 1.11], "by_temperature_w_per_m_k": {"100 K": 0.494, "150 K": 0.788, "200 K": 1.02, "250 K": 1.19, "300 K": 1.32, "400 K": 1.5, "500 K": 1.61, "600 K": 1.68}, "notes_on_the_results": {"cautions": ["In this cell, halving or doubling the Gaussian changes the value at 100 K by 11%."]}}, "dielectric_response": {"method": "Perturbation theory in r²SCAN+rVV10 by our DFT code, on a shifted 2×2×2 mesh, with the ions' part from the harmonic modes at Γ. One soft mode can dominate that part in a cell.", "known_error": "These weren't themselves checked against measurements. In 356 oxide cells both constants were a median 2% above those of a method in VASP, whose static constant erred by about 25% against measured oxides. That one was 1.6 to 1.8 times too high for five of nine films with much La or Zr, and only 0.4 to 0.6 of the four highest measured constants, those of Nb₂O₅, SrTa₂O₆, LaLuO₃ and a bismuth borate.", "electronic_dielectric_constant": 3.45, "static_dielectric_constant": 7.23, "mean_born_charges_e": {"B": 2.0, "N": -2.28, "O": -1.9, "Si": 3.31}}, "run_times": ["r²SCAN+rVV10 relaxation, perturbation theory with a field and Allen–Feldman sums in our DFT code (101 atoms): 435 s on 16 vCPUs (AMD EPYC)."]}